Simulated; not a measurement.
{"material": "Fm-3m Ac(100) on I4/mcm Zr₂Si(001)", "family": "joints between two conductors", "design": {"substrate": "Zr2Si", "film": "Ac", "fit": 1}, "method": "One abrupt interface between two stoichiometric slabs in vacuum, at 0 K, with the film strained to the substrate. Indices are on the axes of each space group's standard setting. Each crystal was relaxed beforehand in r²SCAN+rVV10 in VASP. The learned potential PET-MAD ranked its faces and endings, and with D3 chose the arrangement, and but for magnetic metals and some other magnets set the film's thinning and inner displacements and each slab's far face, which DFT holds as they are. r²SCAN+rVV10 in our DFT code (PAW, 480 eV, dipole correction) relaxed up to 6 Å on each side of the interface, and the same atoms of each slab alone, for up to three pairs of endings. The values are those of the pair with the highest work of separation less the cost of its two cuts, which is the potential's less what the bare slabs gain in DFT.", "check_against_measurements": {"summary": "The works were compared with published values for 30 pairs. The 6 pairs of solid elements, whose values rest on estimated surface energies, were 0.27 J/m² off (root mean square), but the 24 of a metal on a carbide, nitride or boride, mostly measured as liquid drops and then raised by 28% (the median by which the solid metals' calculated surface energies exceed their liquids' measured surface tensions), were 1.3 J/m² too high on average, and their differences hardly beat predicting none (1.15 against 1.26 J/m²). The work functions of 41 faces, nearly all of elements, were 0.31 eV off, and 0.11 eV too low on average. Works between other compounds, and the distance, are unchecked. About a fifth of the library was added after this comparison: most of its magnets, ordered alloys and semimetals, every crystal of over 24 atoms, and those with Pr, Nd or a noble gas.", "properties": {"work of separation": {"bar": "missed, with an error in a change of 1.18 J/m², against a bar of 0.45 and 1.44 for predicting no change", "least_change_taken_as_resolved": "1.45 J/m²"}, "contact potential": {"bar": "missed, with an error in a change of 0.41 eV, against a bar of 0.30 and 0.82 for predicting no change", "least_change_taken_as_resolved": "0.45 eV"}}}, "warnings": ["Nothing tests how far the two crystals would react in time, or whether this interface could be grown. Other faces, endings or oxygen contents can give very different values."], "substrate": {"formula": "Zr2Si", "space_group": "I4/mcm", "lattice_lengths_A": [6.619, 6.619, 5.284], "face": "(001)", "cells_in_the_ending": 1, "outer_planes_before_relaxing": "Si₂, Zr₄ at 1.3 Å, Si₂ at 2.6 Å", "on_the_relaxed_bare_face": "each element's outermost atom lies at a depth of 0.0 Å for Si and 1.1 Å for Zr", "bare_work_function_eV": 4.82}, "film": {"formula": "Ac", "space_group": "Fm-3m", "lattice_lengths_A": [5.657, 5.657, 5.657], "face": "(100)", "cells_in_the_ending": 1, "outer_planes_before_relaxing": "Ac, Ac at 2.8 Å", "note": "The lattice lengths are the unstrained crystal's, and the bare levels the strained film's.", "bare_work_function_eV": 2.52}, "fit": "5 cells of Ac(100) on 2 of Zr₂Si(001), with [031] along [110], in 87.6 Å² and 85 atoms; the film is strained by +4.7% and +4.7% in the plane and −9.8% along its normal", "values": {"work_of_separation_J_per_m2": 2.0, "shortest_distance_across_A": 3.02, "contact_potential_eV": -2.29}, "standard_errors": {}, "definitions": {"work_of_separation_J_per_m2": "The energy to part the interface into two relaxed slabs, with the film still strained.", "shortest_distance_across_A": "The shortest distance between an atom of the substrate and one of the film.", "contact_potential_eV": "The film's work function less the substrate's, on the bare faces that join."}, "search": ["the learned potential PET-MAD, with D3's dispersion, relaxed 32 placings of 3 pairs of endings, and has a work of separation of 2.18 J/m² for this one", "Zr₂Si ends, before relaxing and in one cell of its face, in Si₂, Zr₄ at 1.3 Å, Si₂ at 2.6 Å"], "other_endings": ["in the same DFT with Zr₂Si ending in Zr₄, Si₂ at 1.3 Å, Zr₄ at 2.6 Å, which ranks 0.14 J/m² behind: contact potential −1.59 eV and work of separation 1.86 J/m², with a bare work function of 4.11 eV for Zr₂Si and Ac–Zr nearest across (its joined cell's furthest atom, of Ac, moved 0.61 Å)", "in the same DFT with Zr₂Si ending in Si, Zr₄ at 1.3 Å, Si₂ at 2.6 Å (the cut goes through a plane of Si₂, and leaves it partly filled, with Si), which ranks 0.16 J/m² behind: contact potential −1.78 eV and work of separation 1.80 J/m², with a bare work function of 4.30 eV for Zr₂Si and Ac–Si nearest across (its joined cell's furthest atom, of Ac, moved 0.57 Å)"], "bonding": "shortest distance across 3.02 Å (Ac–Si, the film's atom first); contacts within 1.17 times their covalent radii and 0.7 Å of both atoms' shortest: Ac–Si 13.7 per nm² at 3.02–3.62 Å, Ac–Zr 6.8 per nm² at 3.29–3.53 Å", "structure": {"cell_A": [[6.619, 6.619, 0.0], [-6.619, 6.619, 0.0], [0.0, 0.0, 38.4]], "symbols": "Zr Zr Zr Zr Si Si Zr Zr Zr Zr Si Si Zr Zr Zr Zr Si Si Zr Zr Zr Zr Si Si Zr Zr Zr Zr Si Si Zr Zr Zr Zr Si Si Zr Zr Zr Zr Si Si Zr Zr Zr Zr Si Si Zr Zr Zr Zr Si Si Zr Zr Zr Zr Si Si Ac Ac Ac Ac Ac Ac Ac Ac Ac Ac Ac Ac Ac Ac Ac Ac Ac Ac Ac Ac Ac Ac Ac Ac Ac", "substrate_atoms": 60, "positions_from_the_learned_potential_A": [[-1.04, 8.89, 7.4], [1.04, 4.35, 7.4], [4.35, 5.58, 7.4], [-4.36, 7.67, 7.4], [-6.62, 6.62, 8.62], [3.31, 3.31, 8.62], [2.25, 5.56, 9.9], [-2.25, 7.68, 9.9], [1.06, 2.25, 9.9], [-1.06, 10.99, 9.9], [-3.31, 9.93, 11.24], [-6.62, 6.62, 11.24], [-1.04, 8.89, 12.58], [1.04, 4.35, 12.58], [4.35, 5.58, 12.58], [-4.35, 7.66, 12.58], [0.0, 0.0, 13.9], [3.31, 3.31, 13.9], [2.27, 5.57, 15.25], [-2.27, 7.65, 15.21], [1.03, 2.27, 15.25], [-1.06, 10.97, 15.22], [3.29, 3.3, 16.52], [6.56, 6.64, 16.51], [-1.06, 8.83, 17.73], [1.09, 4.36, 17.9], [4.35, 5.49, 17.91], [-4.39, 7.64, 17.78], [-0.09, 13.14, 19.04], [-3.21, 9.78, 19.11], [-1.04, 2.27, 7.4], [1.04, 10.97, 7.4], [-2.27, 5.58, 7.4], [2.26, 7.67, 7.4], [0.0, 6.62, 8.62], [-3.31, 3.31, 8.62], [-4.36, 5.56, 9.9], [4.37, 7.68, 9.9], [1.06, 8.87, 9.9], [-1.06, 4.37, 9.9], [-3.31, 3.31, 11.24], [0.0, 6.62, 11.24], [-1.04, 2.27, 12.58], [1.04, 10.97, 12.58], [-2.27, 5.58, 12.58], [2.27, 7.66, 12.58], [0.0, 6.62, 13.9], [3.31, 9.93, 13.9], [-4.36, 5.59, 15.22], [4.34, 7.67, 15.23], [1.05, 8.88, 15.22], [-1.03, 4.35, 15.24], [-3.29, 3.31, 16.51], [0.06, 6.61, 16.51], [-1.09, 2.25, 17.9], [1.05, 11.02, 17.69], [-2.23, 5.59, 17.73], [2.26, 7.74, 17.91], [0.07, 6.72, 19.04], [-3.41, 3.47, 19.05], [-5.38, 7.36, 31.0], [-4.05, 4.71, 28.53], [-5.37, 7.35, 25.99], [-4.15, 4.54, 23.55], [-5.03, 7.85, 21.12], [-1.41, 6.03, 31.0], [-0.08, 3.38, 28.53], [-1.4, 6.03, 25.99], [-0.11, 3.41, 23.66], [-1.87, 5.6, 21.02], [-0.08, 10.01, 31.0], [1.25, 7.35, 28.53], [-0.07, 10.0, 25.99], [1.04, 7.51, 23.47], [0.02, 10.07, 20.62], [3.89, 8.68, 31.0], [5.22, 6.03, 28.53], [3.9, 8.67, 25.99], [5.42, 5.85, 23.52], [4.32, 8.09, 21.07], [2.56, 4.71, 31.0], [-2.73, 8.68, 28.53], [2.57, 4.7, 25.99], [-2.59, 8.85, 23.48], [2.2, 5.18, 21.07]], "relaxed_positions_A": [[-1.04, 8.89, 7.4], [1.04, 4.35, 7.4], [4.35, 5.58, 7.4], [-4.36, 7.67, 7.4], [-6.62, 6.62, 8.62], [3.31, 3.31, 8.62], [2.25, 5.56, 9.9], [-2.25, 7.68, 9.9], [1.06, 2.25, 9.9], [-1.06, 10.99, 9.9], [-3.31, 9.93, 11.24], [-6.62, 6.62, 11.24], [-1.04, 8.89, 12.58], [1.04, 4.35, 12.58], [4.35, 5.58, 12.58], [-4.35, 7.66, 12.58], [0.0, 0.0, 13.9], [3.31, 3.31, 13.9], [2.27, 5.56, 15.24], [-2.26, 7.66, 15.21], [1.04, 2.26, 15.25], [-1.06, 10.98, 15.22], [3.3, 3.31, 16.54], [6.57, 6.63, 16.53], [-1.07, 8.84, 17.76], [1.07, 4.36, 17.87], [4.33, 5.52, 17.9], [-4.38, 7.63, 17.76], [-0.08, 13.15, 19.08], [-3.24, 9.8, 19.11], [-1.04, 2.27, 7.4], [1.04, 10.97, 7.4], [-2.27, 5.58, 7.4], [2.26, 7.67, 7.4], [0.0, 6.62, 8.62], [-3.31, 3.31, 8.62], [-4.36, 5.56, 9.9], [4.37, 7.68, 9.9], [1.06, 8.87, 9.9], [-1.06, 4.37, 9.9], [-3.31, 3.31, 11.24], [0.0, 6.62, 11.24], [-1.04, 2.27, 12.58], [1.04, 10.97, 12.58], [-2.27, 5.58, 12.58], [2.27, 7.66, 12.58], [0.0, 6.62, 13.9], [3.31, 9.93, 13.9], [-4.36, 5.58, 15.21], [4.35, 7.67, 15.23], [1.06, 8.88, 15.22], [-1.04, 4.36, 15.25], [-3.3, 3.31, 16.53], [0.05, 6.62, 16.53], [-1.08, 2.26, 17.87], [1.06, 11.02, 17.75], [-2.25, 5.61, 17.74], [2.28, 7.72, 17.9], [0.07, 6.71, 19.08], [-3.39, 3.45, 19.09], [-5.34, 7.33, 31.52], [-4.01, 4.68, 29.05], [-5.33, 7.32, 26.51], [-4.07, 4.61, 23.93], [-4.9, 7.85, 21.13], [-1.37, 6.01, 31.52], [-0.04, 3.36, 29.05], [-1.36, 6.0, 26.51], [-0.05, 3.34, 23.98], [-1.81, 5.48, 21.11], [-0.04, 9.98, 31.52], [1.29, 7.33, 29.05], [-0.03, 9.97, 26.51], [1.17, 7.4, 23.83], [-0.0, 9.96, 20.69], [3.93, 8.66, 31.52], [5.26, 6.0, 29.05], [3.94, 8.65, 26.51], [5.41, 5.92, 23.84], [4.38, 8.06, 21.1], [2.6, 4.69, 31.52], [-2.69, 8.65, 29.05], [2.61, 4.68, 26.51], [-2.6, 8.74, 23.9], [2.18, 5.19, 21.12]], "largest_force_eV_per_A": 0.063}, "run_times": ["structure search with the learned potential PET-MAD and D3 (85 atoms): 146 s on 16 vCPUs (AMD EPYC).", "r²SCAN+rVV10 relaxation of a slab in our DFT code, 4 runs (25 to 85 atoms): 198 to 1,613 s each on 16 vCPUs (AMD EPYC, Intel Xeon).", "r²SCAN+rVV10 single point of a slab in our DFT code, 4 runs (25 to 85 atoms): 192 to 1,610 s each on 16 vCPUs (AMD EPYC, Intel Xeon).", "r²SCAN+rVV10 relaxation of a slab in our DFT code, 3 runs (60 atoms): 48 to 127 s each on 16 vCPUs (AMD EPYC, Intel Xeon).", "r²SCAN+rVV10 single point of a slab in our DFT code, 3 runs (60 atoms): 82 to 216 s each on 16 vCPUs (Intel Xeon)."]}